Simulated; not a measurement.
{"formula": "ZrPtH", "space_group": "P4/nmm", "property": "Bader charges", "method": {"name": "r²SCAN, with Bader's analysis of the density", "program": "our DFT code", "known_error": "In our tests on over 100 crystals, our DFT code's and VASP's mean charges of an element differed by 0.01 e in the median, and by about 0.3 e at most, in perchlorates, where our DFT code's match a calculation with all the electrons."}, "notes": ["A Bader charge is not an oxidation state: in a salt it's usually smaller, and in an alloy it also counts how the atoms share the space.", "Our own script averages the atoms' charges, and gives any maximum of the density on a bond between two like atoms of a non-metal or metalloid to those atoms.", "Electrons between the atoms, as in an electride, count as an atom's unless the density has a maximum there.", "The values leave out spin–orbit coupling."], "structure": {"origin_choice": 2, "cell": {"a": 3.457, "c": 6.696}, "sites": [["Zr", "2c", 0.25, 0.25, 0.1867], ["Pt", "2c", 0.25, 0.25, 0.6182], ["H", "2a", 0.75, 0.25, 0]], "relaxed_in": "r²SCAN", "starting_structure": "a calculated one from the Open Quantum Materials Database"}, "values": {"mean_charges_e": {"Zr": 1.87, "Pt": -1.18, "H": -0.7}, "mean_basin_volumes_Å3": {"Zr": 12.4, "Pt": 21.4, "H": 6.3}}, "ground_state": {"method": "r²SCAN", "program": "our DFT code", "energy_above_hull_meV_per_atom": 0, "magnetic_order": "none"}, "run_times": {"this_property": ["Our DFT code, r²SCAN single point with Bader charges (6 atoms, 1,000 k-points): 6 s on 4 vCPUs (AMD EPYC)."]}}